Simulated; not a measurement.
{"formula": "Na4EuSi2Se6", "space_group": "C2", "property": "orbital make-up of the electronic states", "method": {"name": "r²SCAN+rVV10, with Löwdin's projections of the states", "program": "our DFT code", "known_error": "In our tests on 61 crystals, our DFT code and VASP agreed within 0.05 eV on a centre and 1 point on a share nine times in ten, but another choice of orbitals often changes a share by 10 to 60% of itself, and typically moves a centre by 0.1 eV, or by 0.3 for an early metal's d and 0.7 for a metal's p."}, "notes": ["Our DFT code projects the states on free atoms' orbitals, made orthogonal by Löwdin's method, and our own script averages over energy, so counts and shares are approximate.", "A shell's centre is the mean energy of the middle 80% of its filled states, over all its element's atoms, and its marks are the means around their 10% and 90% points. Its count includes its share of the bonds, so a formally empty shell has one too.", "Energies are from the valence-band top, and states are counted down to −12 eV, or −17 for Eu 5d, Si 3p and Se 4p. A shell may have gaps between its marks, so its centre is a mean and needn't be a level. Weight in a distant band can pull a mark far out, and the centre too.", "The shares of the highest filled and the lowest empty state are means over any states that are degenerate with them. Those within 0.3 eV can differ, since a flatter band nearby can outweigh that state.", "The rest of the states lies in shells that aren't named, such as most elements' outer s, or in no orbital, as between the atoms. Most metals' empty p shells aren't projected on, so their neighbours' counts and shares take in part of that weight.", "The d shell of Eu is wide enough to take in part of the neighbours' states, so its weight in the filled states can be too high.", "These states are calculated without spin–orbit coupling, which would split Eu 4f and Se 4p.", "The remaining notes are on the crystal's structure and ground state.", "r²SCAN can make the volume of a compound of divalent Eu 5% too small.", "r²SCAN puts europium's filled 4f states too high, so the real gap may be much wider than r²SCAN's.", "r²SCAN+rVV10 can choose the wrong magnetic order, or give one to a crystal that really has none."], "caution": "The crystal's structure or ground state is in some doubt; see the notes after the results.", "values": {"filled_shells": {"Eu 5d": {"electrons_per_atom": 1.3, "centre_eV": null, "lower_mark_eV": null, "upper_mark_eV": -2.8}, "Eu 4f": {"electrons_per_atom": 7.0, "centre_eV": -0.05, "lower_mark_eV": -0.1, "upper_mark_eV": 0.0}, "Si 3p": {"electrons_per_atom": 2.4, "centre_eV": null, "lower_mark_eV": null, "upper_mark_eV": -3.6}, "Se 4p": {"electrons_per_atom": 4.8, "centre_eV": -3.85, "lower_mark_eV": -6.2, "upper_mark_eV": -2.6}}, "shares_within_0.3_eV_of_the_valence_band_top_percent": {"Eu 4f": 98, "Se 4p": 1, "the rest": 1}, "shares_within_0.3_eV_of_the_conduction_band_bottom_percent": {"Eu 5d": 42, "Si 3p": 15, "Se 4p": 15, "Eu 4f": 2, "the rest": 27}, "shares_of_the_highest_filled_state_percent": {"Eu 4f": 97, "Se 4p": 2}, "shares_of_the_lowest_empty_state_percent": {"Eu 5d": 43, "Se 4p": 15, "Si 3p": 14, "Eu 4f": 1, "the rest": 26}, "other_spins_edge_below_the_valence_band_top_eV": 2.27, "other_spins_edge_above_the_conduction_band_bottom_eV": 0.22, "top_and_bottom_have_opposite_spins": false}, "structure": {"cell": {"a": 7.035, "b": 12.141, "c": 7.861, "beta": 107.37}, "sites": [["Na", "2a", 0, 0, 0], ["Na", "2a", 0, 0.3259, 0], ["Na", "2a", 0, 0.674, 0], ["Na", "2b", 0, 0.1662, 0.5], ["Eu", "2b", 0, 0.8343, 0.5], ["Si", "4c", 0.0503, 0.5001, 0.6552], ["Se", "4c", 0.2271, 0.501, 0.2518], ["Se", "4c", 0.2381, 0.655, 0.7478], ["Se", "4c", 0.2357, 0.3444, 0.7473]], "relaxed_in": "r²SCAN+rVV10", "starting_structure": "a calculated one from the Alexandria database"}, "ground_state": {"method": "r²SCAN+rVV10", "program": "our DFT code", "energy_above_hull_meV_per_atom": 0, "magnetic_order": "ferromagnetic", "kind_of_order_is_decided_in_this_method": false}, "notes_on_the_results": {"notes": ["Part of Eu 5d lies far down, among the s bands, which pull its lower mark down to −14.5 eV, and can pull its centre too, which comes out at −5.71 eV, so neither is given as a value.", "Part of Si 3p lies far down, among the s bands, which pull its lower mark down to −14.2 eV, and can pull its centre too, which comes out at −7.00 eV, so neither is given as a value.", "The remaining notes are on the crystal's structure and ground state.", "The magnetic order is undecided, since the lowest states are too close to rank with confidence. The spins lie 7.0 Å or more apart and hardly couple, so they would be paramagnetic at all but the lowest temperatures."]}, "run_times": {"this_property": ["Our DFT code, r²SCAN+rVV10 single point with density of states (13 atoms, 100 k-points, 800-point k-mesh for the density of states, spin-polarised): 1.9 min on 16 vCPUs (AMD EPYC)."]}}